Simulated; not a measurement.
{"formula": "YMn2O5", "space_group": "Pbam", "property": "band gap", "method": {"name": "HSE06, without phonons or spin–orbit coupling", "program": "dft", "known_error": "In our tests on 44 magnetic insulators of 3d metals, HSE06 missed the measured gap, mostly an edge of absorption, by 0.7 eV on average, and was usually too wide."}, "notes": ["Whether the gap is direct is judged in the zone of the magnetic cell, which is twice as large as the crystal's primitive cell and folds its bands.", "Excitations within a partly filled d shell can absorb light far below this gap.", "The remaining notes are on the crystal's structure and ground state.", "r²SCAN+U can choose the wrong magnetic order, or give one to a crystal that really has none."], "values": {"band_gap_eV": 3.08, "gap_type": "indirect", "least_direct_gap_eV": 3.12, "sizes_of_the_largest_moments_within_atomic_spheres_μB": {"Mn": 3.27}}, "measured": ["Measured: optical gap 1.21 eV.", "Measured on YMn2O5 (phase not stated): ordered moment 3.25 μB (for Mn, 4.2 K, Mn3+ site, helical order, neutron diffraction)."], "structure": {"cell": {"a": 7.266, "b": 8.49, "c": 5.686}, "sites": [["Y", "4g", 0.1379, 0.3288, 0], ["Mn", "4e", 0, 0, 0.2548], ["Mn", "4h", 0.0873, 0.6507, 0.5], ["O", "4f", 0, 0.5, 0.2713], ["O", "4g", 0.1624, 0.056, 0], ["O", "4h", 0.1512, 0.0675, 0.5], ["O", "8i", 0.1053, 0.794, 0.2428]], "relaxed_in": "r²SCAN+U (U = 1.7 eV on Mn)", "starting_structure": "a calculated one from the Materials Project"}, "ground_state": {"method": "r²SCAN+U", "program": "dft", "energy_above_hull_meV_per_atom": 0, "band_gap_eV": 1.77, "magnetic_order": "antiferromagnetic"}, "run_times": {"this_property": ["HSE06 single point with band energies (64 atoms, 8 k-points, bands at 3 k-points, spin-polarised): 2.4 min on 32 vCPUs (AMD EPYC)."]}}